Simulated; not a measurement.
{"material": "amorphous C₇₅H₁₅Si₁₀ at 2.399 g/cm³", "family": "covalent amorphous films", "design": {"base": "C", "second": "H", "second_percent": 15, "third": "Si", "third_percent": 10, "fourth": null, "fourth_percent": 0, "packing": 83}, "nominal_atomic_percent": {"C": 75.0, "H": 15.0, "Si": 10.0}, "method": "Learned potentials (NEPs) cooled 6 melts of about 111 atoms (starting temperature 4000 K) at 140 K/ps, at the design's density. Of several coolings of each, the amorphous one of lowest energy was annealed by the learned potential PET-MAD. The amorphous ones were 4 from NEP89. r²SCAN+rVV10 then relaxed each glass's atoms at 0 K. Springs hindered gas molecules from forming while it was hot, and where there is Si they also hinder any O from bonding to C or H. The density is an input. So fast a quench leaves far more dangling bonds than a real film has, and the composition may really crystallise or unmix. VASP then calculated the cells in r²SCAN+rVV10 at one k-point, without spin. A cell counts as relaxed if no force is over 0.15 eV/Å. A learned potential proposes how the ions follow a strain or a field, and directions in which it slides are pinned. That can leave one cell's modulus a fifth too high. The moduli are Voigt's averages, an upper bound. Neighbours are counted within 0.4 Å of the sum of their covalent radii but not across four-membered rings, and their means are over the atoms other than hydrogen. The mean bond length averages each kind of bond's median, and leaves out bonds to hydrogen. The formation energy is from the elements' crystals and molecules, whose runs had their own cutoff and k-meshes, with no correction. The electrons' responses are plain r²SCAN's. The spectrum is of independent electrons on a finer mesh, with the empty bands raised by HSE06's shift. The index is at 633 nm, from ε∞ in a finite field, with that spectrum's dispersion. A defect's absorption can pull a cell's index below √ε∞.", "check_against_measurements": {"summary": "Against measurements on deposited films, at their measured densities, this method's mean error, and its root-mean-square error in a change, were: Young's modulus 15% high and 31% (9 cases, and 4 with no value); index 31% high and 76% (10 cases, and 7 with no value); dielectric constant κ 4% low and 23% (13 cases, and 1 with no value). Over amorphous materials of all sorts, they were 1% high and 2% for 50 bond lengths, and 1% high and 13% for 53 coordination numbers. The index did no better than predicting no change. No formation energy or thermal conductivity was compared.", "properties": {"Young's modulus": {"bar": "missed, with an error in a change of 31%, against a bar of 22% and 143% for predicting no change", "least_change_taken_as_resolved": "37%"}, "dielectric constant κ": {"bar": "missed, with an error in a change of 23%, against a bar of 15% and 40% for predicting no change", "least_change_taken_as_resolved": "27%"}, "mean bond length": {"bar": "missed, with an error in a change of 2.7% among films, against a bar of 2% and 22% for predicting no change", "least_change_taken_as_resolved": "4%"}, "mean coordination number": {"bar": "missed, with an error in a change of 13% (15% among films), against a bar of 10% and 69% for predicting no change", "least_change_taken_as_resolved": "17%"}}, "failed": {"refractive index": "an error in a change of 76%, against a bar of 3.5% and 18% for predicting no change"}}, "density_g_per_cm3": {"mean": 2.399, "standard_error": 0.0, "cells": 4}, "youngs_modulus_gpa": {"mean": 250.258, "standard_error": 7.219, "cells": 4}, "mean_coordination": {"mean": 3.434, "standard_error": 0.006, "cells": 4}, "mean_bond_length_angstrom": {"mean": 1.594, "standard_error": 0.003, "cells": 4}, "formation_energy_ev_per_atom": {"mean": 0.423, "standard_error": 0.018, "cells": 4}, "pressure_gpa": {"mean": 3.347, "standard_error": 1.407, "cells": 4}, "reuss_lower_bound_on_youngs_modulus_gpa": 214.848, "neighbours": {"C": {"C": {"number": 2.745, "median_distance_angstrom": 1.469}, "H": {"number": 0.192, "median_distance_angstrom": 1.089}, "Si": {"number": 0.417, "median_distance_angstrom": 1.9}}, "H": {"C": {"number": 0.97, "median_distance_angstrom": 1.089}, "Si": {"number": 0.03, "median_distance_angstrom": 1.467}}, "Si": {"C": {"number": 3.089, "median_distance_angstrom": 1.9}, "H": {"number": 0.044, "median_distance_angstrom": 1.467}, "Si": {"number": 0.889, "median_distance_angstrom": 2.336}}}, "notes_on_the_results": {"remarks": ["2 of the 6 melts ended with crystallites or stacked layers, and are left out.", "Cell 3 gave no response to a field. Its gap in r²SCAN is under 0.25 eV, which is too narrow for a finite field.", "Cell 4 gave no response to a field. Its gap in r²SCAN is under 0.25 eV, which is too narrow for a finite field.", "HSE06's highest filled and lowest empty levels at Γ, which may be a defect's, lie 0.35, 0.35 eV apart in the cells. It puts the six levels on each side of the gap 0.51 eV further apart, on average, than r²SCAN does."]}, "run_times": ["melt and quenches on learned NEPs in LAMMPS, and an anneal on PET-MAD-S 1.6, 6 runs (109 to 115 atoms): 5,068 to 5,849 s each on 4 vCPUs (AMD EPYC).", "r²SCAN+rVV10 relaxation in VASP, 4 runs (109 to 114 atoms): 262 to 592 s each on 16 vCPUs (AMD EPYC, Intel Xeon).", "a step, with no result, 2 runs: 43 to 108 s each on 16 vCPUs (AMD EPYC).", "r²SCAN+rVV10 elastic constants in VASP, 4 runs (109 to 114 atoms): 583 to 814 s each on 16 vCPUs (AMD EPYC, Intel Xeon).", "HSE06 levels in VASP, 2 runs (109 atoms): 74 to 156 s each on 16 vCPUs (AMD EPYC, Intel Xeon).", "r²SCAN optical spectrum in VASP, 2 runs (109 atoms): 212 to 310 s each on 16 vCPUs (AMD EPYC)."]}